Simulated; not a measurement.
{"formula": "CsGaUI6", "space_group": "P-31c", "property": "orbital make-up of the electronic states", "method": {"name": "r²SCAN+U (U = 1 eV on uranium), with Löwdin's projections of the states", "program": "dft", "known_error": "We haven't tested it with a U on an f shell, and without a U another choice of orbitals often changes a share by 10 to 60% of itself, and typically moves a centre by 0.1 eV, or by 0.3 for an early metal's d and 0.7 for a metal's p."}, "notes": ["The DFT code projects the states on free atoms' orbitals, made orthogonal by Löwdin's method, and our own script averages over energy, so counts and shares are approximate.", "A shell's centre is the mean energy of the middle 80% of its filled states, over all its element's atoms, and its marks are the means around their 10% and 90% points. Its count includes its share of the bonds, so a formally empty shell has one too.", "Energies are from the valence-band top, and states are counted down to −12 eV, or −17 for Cs 5p, Ga 4s, Ga 4p, U 6d and I 5p. A shell may have gaps between its marks, so its centre is a mean and needn't be a level. Weight in a distant band can pull a mark far out, and the centre too.", "The U lowers the filled states of the shell that it acts on and raises the empty ones, so these figures depend on its size.", "In reality the 5f states of U are much changed by spin–orbit coupling and by correlation, which are left out, so their figures are only a rough guide.", "The shares of the highest filled and the lowest empty state are means over any states that are degenerate with them. Those within 0.3 eV can differ, since a flatter band nearby can outweigh that state.", "The rest of the states lies in shells that aren't named, such as most elements' outer s, or in no orbital, as between the atoms. Most metals' empty p shells aren't projected on, so their neighbours' counts and shares take in part of that weight.", "The empty d shell of Cs isn't projected on, so the other atoms' shares take in part of that weight.", "The d shell of U is wide enough to take in part of the neighbours' states, so its weight in the filled states can be too high.", "These states are calculated without spin–orbit coupling, which would split Cs 5p and I 5p.", "The remaining notes are on the crystal's structure and ground state.", "The ground state's moments on uranium are the spins alone, without the orbital moments that spin–orbit coupling brings. The real moments on uranium, and their order, may be quite different, or they may vanish.", "In our tests on UO₂, CeO₂ and CeF₃, the gap in r²SCAN+U was about 1 to 3 eV too narrow (against the measured gaps in Chen and Kaltsoyannis, J. Phys. Chem. C 126, 11426, 2022; Lukens et al., Chemical Science, 2023; and Itoh et al., Journal of Luminescence, 2009).", "r²SCAN+U can choose the wrong magnetic order, or give one to a crystal that really has none."], "caution": "The crystal's structure or ground state is in some doubt; see the notes after the results.", "values": {"filled_shells": {"Cs 5p": {"electrons_per_atom": 6.0, "centre_eV": -8.02, "lower_mark_eV": -8.1, "upper_mark_eV": -8.0}, "Ga 4s": {"electrons_per_atom": 1.9, "centre_eV": -3.11, "lower_mark_eV": -4.6, "upper_mark_eV": 0.0}, "Ga 4p": {"electrons_per_atom": 1.1, "centre_eV": null, "lower_mark_eV": null, "upper_mark_eV": -1.3}, "U 6d": {"electrons_per_atom": 2.4, "centre_eV": null, "lower_mark_eV": null, "upper_mark_eV": -1.4}, "U 5f": {"electrons_per_atom": 2.8, "centre_eV": -1.15, "lower_mark_eV": -1.8, "upper_mark_eV": -0.5}, "I 5p": {"electrons_per_atom": 5.3, "centre_eV": -1.72, "lower_mark_eV": -2.8, "upper_mark_eV": -0.8}}, "shares_within_0.3_eV_of_the_valence_band_top_percent": {"I 5p": 53, "Ga 4s": 30, "U 5f": 10, "U 6d": 5, "the rest": 2}, "shares_within_0.3_eV_of_the_conduction_band_bottom_percent": {"U 5f": 87, "I 5p": 10, "Ga 4s": 1, "the rest": 1}, "shares_of_the_highest_filled_state_percent": {"I 5p": 56, "Ga 4s": 28, "U 5f": 10, "U 6d": 4, "the rest": 2}, "shares_of_the_lowest_empty_state_percent": {"U 5f": 89, "I 5p": 9, "the rest": 1}}, "structure": {"cell": {"a": 8.209, "c": 16.584}, "sites": [["Cs", "2b", 0, 0, 0], ["Ga", "2c", "1/3", "2/3", 0.25], ["U", "2d", "2/3", "1/3", 0.25], ["I", "12i", 0.0196, 0.3793, 0.6445]], "relaxed_in": "r²SCAN+U (U = 1 eV on uranium)", "starting_structure": "a calculated one from the Alexandria database"}, "ground_state": {"method": "r²SCAN+U", "program": "dft", "energy_above_hull_meV_per_atom": 117, "magnetic_order": "antiferromagnetic", "kind_of_order_is_decided_in_this_method": false}, "notes_on_the_results": {"notes": ["Part of Ga 4p lies far down, among the s bands, which pull its lower mark down to −11.9 eV, and can pull its centre too, which comes out at −3.57 eV, so neither is given as a value.", "Part of U 6d lies far down, among the s bands, which pull its lower mark down to −11.9 eV, and can pull its centre too, which comes out at −3.35 eV, so neither is given as a value.", "The highest energy at which Cs 5p holds most of the states is −7.96 eV, and the next band begins 3.30 eV above that.", "The remaining notes are on the crystal's structure and ground state.", "The magnetic order is undecided, since the lowest states are too close to rank with confidence. The spins lie 8.2 Å or more apart and hardly couple, so they would be paramagnetic at all but the lowest temperatures.", "An order of the f orbitals strains the crystal by up to 0.7% and shifts atoms by up to 0.06 Å, which is averaged out in the structure that is given.", "The electrons with a U may settle in several states, and this is the lowest that a search found in this cell."]}, "run_times": {"this_property": ["r²SCAN+U single point with density of states (36 atoms, 36 k-points, 112-point k-mesh for the density of states, spin-polarised): 12 min on 32 vCPUs (Intel Xeon)."]}}